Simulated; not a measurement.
{"formula": "CaIrZn3", "space_group": "Cmcm", "property": "relaxed structure and formation energy", "method": {"name": "r²SCAN", "program": "dft", "known_error": "On alloys and other crystals with few anions or none in our tests, it missed measured formation enthalpies by 0.05 eV per atom and volumes by 1.5% on average. Its competing phases and elements may have used any of our builds. Put on one zero, their energies agreed within 0.13 meV per atom in nine of ten, but about one magnetic run in fifty ended in another state."}, "notes": ["A learned potential took the relaxation's first steps, and DFT finished it. No distortion of lower symmetry was looked for, except any that an order of spins or orbitals brings, so the crystal may be unstable against one.", "The values with spin–orbit coupling rest on a further run, with no atom moved. All the others leave it out.", "The hull is built from a list of measured and predicted phases of these elements, in the same method. Most of those were relaxed by a learned potential and then loosely by DFT, which in a few left the potential's cell as it was.", "In our tests the cohesive energies of 22 transition metals missed by 0.4 eV per atom on average, and a compound carries its elements' errors in proportion.", "The states at the Fermi level are averaged over about 0.1 eV.", "A label such as Zn1 counts that element's sites, in the structure's order.", "The formation energy is relative to fcc Ca, fcc Ir and hcp Zn."], "values": {"formation_energy_eV_per_atom": -0.303, "energy_above_hull_meV_per_atom": 100, "cohesive_energy_eV_per_atom": 3.03, "band_gap_eV": 0.0, "states_at_fermi_level_per_eV_per_atom": 0.51, "unenhanced_sommerfeld_coefficient_mJ_per_K2_per_mol_of_atoms": 1.2, "density_g_per_cm3": 7.91, "volume_Å3_per_atom": 17.99, "magnetic_order": "none", "formation_energy_with_spin_orbit_eV_per_atom": -0.302, "band_gap_with_spin_orbit_eV": 0.0, "states_at_fermi_level_with_spin_orbit_per_eV_per_atom": 0.56, "dimensions_of_bonding": 3, "is_polar": false, "nearest_neighbours_Å": {"Zn–Zn": 2.49, "Ir–Zn": 2.55, "Ca–Zn": 2.94}, "neighbours": {"Ca": "10 Zn at 2.94 to 3.34 Å, 4 Ir at 3.30 Å and 2 Ca at 3.62 Å", "Ir": "6 Zn (4 at 2.55 and 2 at 2.60 Å), 2 Ir at 2.75 Å and 4 Ca at 3.30 Å [icosahedron]", "Zn1": "6 Zn (2 at 2.49 and 4 at 3.09 Å), 2 Ir at 2.60 Å and 2 Ca at 2.94 Å", "Zn2": "5 Zn at 2.49 to 3.09 Å, 2 Ir at 2.55 Å and 4 Ca (2 at 3.15, 1 at 3.21 and 1 at 3.34 Å)"}, "lowest_mixture_of_other_formulas": [{"formula": "CaIrZn2", "space_group": "Pnma", "share_of_atoms": 0.615, "formation_energy_eV_per_atom": -0.457, "structure_is_by_analogy": true}, {"formula": "Ca2Ir3Zn14", "space_group": "R-3m", "share_of_atoms": 0.292, "formation_energy_eV_per_atom": -0.333, "structure_is_from": "our own calculations"}, {"formula": "CaZn5", "space_group": "P6/mmm", "share_of_atoms": 0.092, "formation_energy_eV_per_atom": -0.263, "structure_is_from": "the Materials Project"}], "energy_above_that_mixture_meV_per_atom": 100}, "structure": {"cell": {"a": 5.516, "b": 11.859, "c": 5.501}, "sites": [["Ca", "4c", 0, 0.401, 0.25], ["Ir", "4a", 0, 0, 0], ["Zn", "4c", 0, 0.8142, 0.25], ["Zn", "8g", 0.2398, 0.1427, 0.25]], "relaxed_in": "r²SCAN", "before_relaxation": {"source": "a calculated one from the Alexandria database", "space_group": "Cmcm", "cell": {"a": 5.553, "b": 12.046, "c": 5.561}, "sites": [["Ca", "4c", 0, 0.4034, 0.25], ["Ir", "4a", 0, 0, 0], ["Zn", "4c", 0, 0.8155, 0.25], ["Zn", "8g", 0.2406, 0.1434, 0.25]]}}, "notes_on_the_results": {"notes": ["Another structure of this formula, one from OQMD in space group P4/nmm, lies 60 meV per atom below the crystal. That structure has a formation energy of −0.363 eV per atom and 19.3 Å³ per atom, and is listed with 10 atoms in its primitive cell. On its own mesh of k-points, that structure's gap is zero in r²SCAN.", "No lower state came from starting with parallel or opposed spins."]}, "run_times": {"relaxation_and_ground_state": ["The learned potential PET-MAD, first guess at the structure, which DFT may not use (10 atoms): 12 s on 4 vCPUs (Intel Xeon).", "r²SCAN single point, 7 runs (10 atoms): from 14 s (200 k-points, light settings) to 31 s (200 k-points, spin-polarised, light settings) on 4 vCPUs (Intel Xeon), summing to 2.6 min.", "r²SCAN single point, 6 runs: from 5 s (10 atoms, 640 k-points) to 25 s (20 atoms, 120 k-points, spin-polarised, light settings) on 16 vCPUs, summing to 85 s.", "r²SCAN relaxation, 2 runs (10 atoms): 17 s (240 k-points, 6 steps) and 24 s (640 k-points, 4 steps) on 16 vCPUs (Intel Xeon).", "r²SCAN single point with band energies (10 atoms, 256 k-points, bands at 211 k-points): 21 s on 16 vCPUs (Intel Xeon).", "r²SCAN single point with density of states (10 atoms, 162 k-points, 1,296-point k-mesh for the density of states): 16 s on 16 vCPUs (Intel Xeon).", "r²SCAN+SOC single point with density of states (10 atoms, 162 k-points, 1,296-point k-mesh for the density of states): 52 s on 16 vCPUs (Intel Xeon).", "Together these used 69 vCPU-minutes."]}}